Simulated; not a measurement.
{"formula": "Sc8Si3AsTe4", "space_group": "R-3m", "property": "electric field gradients and quadrupole couplings", "method": {"name": "r²SCAN", "program": "dft", "known_error": "In our tests on 74 crystals, 83 quadrupole couplings of various elements lay typically 10% from the measured ones, and within 25% four times in five, though small ones can be far off."}, "notes": ["The gradients are for atoms at rest. Vzz is the tensor's principal value of largest size. A coupling is the size of eQVzz/h, for the isotope's tabulated quadrupole moment Q (Stone, IAEA, INDC(NDS)-0833, 2021). A site's number counts its element's sites in the structure's order.", "Spin–orbit coupling is left out, which can move the gradients at and beside Te. In our tests it moved some heavy elements' by next to nothing, and Bi's in Bi₂Se₃ by over half."], "caution": "Some of these results are doubtful; see the notes after them.", "structure": {"cell": {"a": 7.992, "c": 20.036}, "sites": [["Sc", "6c", 0, 0, 0.2391], ["Sc", "18h", 0.1647, 0.8353, 0.0949], ["Si", "9d", 0.5, 0, 0.5], ["As", "3b", 0, 0, 0.5], ["Te", "3a", 0, 0, 0], ["Te", "9e", 0.5, 0, 0]], "relaxed_in": "r²SCAN", "starting_structure": "a calculated one from the Alexandria database"}, "values": {"sites": {"Sc1": {"Vzz_1e21_V_per_m2": 0.12, "asymmetry": 0.0, "isotope": "45Sc", "quadrupole_coupling_size_MHz": 0.661, "highest_NQR_line_MHz": 0.142}, "Sc2": {"Vzz_1e21_V_per_m2": 0.9, "asymmetry": 0.41, "isotope": "45Sc", "quadrupole_coupling_size_MHz": 4.78, "highest_NQR_line_MHz": 1.01}, "Si": {"Vzz_1e21_V_per_m2": -0.23, "asymmetry": 0.94}, "As": {"Vzz_1e21_V_per_m2": -0.05, "asymmetry": 0.0, "Vzz_axis": "along c", "isotope": "75As", "quadrupole_coupling_size_MHz": 0.407, "highest_NQR_line_MHz": 0.203}, "Te1": {"Vzz_1e21_V_per_m2": 3.27, "asymmetry": 0.0}, "Te2": {"Vzz_1e21_V_per_m2": 3.2, "asymmetry": 0.6}}}, "ground_state": {"method": "r²SCAN", "program": "dft", "energy_above_hull_meV_per_atom": 25, "magnetic_order": "none"}, "notes_on_the_results": {"notes": ["At As, a coarser mesh of k-points changes the gradient by 29%.", "By Löwdin's projections, As's p orbital along the axis of Vzz holds 1.42 electrons, and the two across it 1.39 each on average. These counts move charge from anions to cations, so they compare only between sites with like neighbours, and to about 0.03 electron. In our tests an imbalance of under 0.2 electron followed the gradient poorly.", "At Sc1, Sc2, Si, Te1 and Te2, a coarser mesh of k-points may change the gradient by up to a quarter, or by 0.04 × 10²¹ V/m² where it is small.", "Where the asymmetry is near 1, Vzz's sign and axis say little."]}, "run_times": {"this_property": ["r²SCAN single point with electric field gradients, 2 runs (16 atoms): 10 s (320 k-points) and 15 s (8×8×8 k-mesh) on 16 vCPUs (AMD EPYC).", "r²SCAN single point (16 atoms, 700 k-points): 27 s on 16 vCPUs (AMD EPYC).", "Together these used 14 vCPU-minutes."]}}